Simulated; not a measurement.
{"reaction": "Cu(acac)2 + NH3 → Cu(NH2)(acac) + Hacac", "what": "Exchange of acac in bis(acetylacetonato)copper with NH3, in the gas", "ligands": {"acac": "acetylacetonato", "NH2": "amido"}, "about": "Each species is calculated as one uncharged molecule in vacuum, in its lowest form found, whatever its form in a real solid, liquid or vapour. Molecules are chosen to fill series, and some have never been made.", "series": ["Exchange of acac in M(acac)2 with NH3, in the gas", "Exchange of X in CuX2 with NH3, in the gas", "Exchange of acac in Cu(acac)2 with a co-reactant, in the gas"], "method": {"program": "The DFT code, in Gaussian basis sets, with all electrons and scalar relativity (X2C).", "structures": "Shapes, conformers and spins were searched with the learned potential OrbMol-v2. The lowest few of each spin were then relaxed in PBE0-D3(BJ), which also gave the harmonic vibrations. That used x2c-TZVPPall on C and H, and the energies' basis on other atoms.", "energies": "Single points on those structures, each with a search for lower electronic states, in x2c-TZVPPall (quadruple zeta from K on) with added diffuse functions, and with no counterpoise correction. Open shells are unrestricted, and so is a singlet where that lowers it. Each species has the spin that is lowest in ωB97M-V, which is the main method. ωB97M(2) is a double hybrid. Its second-order term can fail badly for a partly filled d shell, above all in the first row.", "thermal_terms": "An ideal gas at 1 bar, of rigid rotors with PBE0-D3(BJ)'s unscaled harmonic vibrations. The entropy of modes under about 100 cm⁻¹ is damped by Grimme's formula. Only one conformer counts, so entropies and free energies of floppy molecules are rough. All the methods share these terms, and the spin–orbit shift.", "charges_and_bond_orders": "Intrinsic charges and spin populations come from the DFT code's own form of intrinsic atomic orbitals, and bond orders are Wiberg–Mayer indices in similar orbitals.", "spin_orbit_coupling": "Only degenerate radicals' first-order lowering is counted, from their PBE0 orbitals, or for a free atom from the DFT code's built-in PBE atom."}, "check_against_measurements": "This reaction counts as unchecked, as the check had too few cases like it. On 30 measured exchange enthalpies (nearly all the mean, per ligand, of replacing all of a centre's halides, methyls or hydrides with HF or water), ωB97M-V is off by a mean of 5 kJ/mol (11%), and passes the marks that were set beforehand.", "check_of_the_search": "Of 139 random reactions that were searched again, with 2.5 times the effort and other random starts, 0 of 263 species and 2 of 32 saddles came out over 4 kJ/mol lower. The largest fall in a barrier was 41 kJ/mol (13%). The reaction enthalpies moved by a mean of 0.1 kJ/mol (0.04%). That leaves out 1 whose repeat hadn't ended.", "products_less_reactants": {"enthalpy_at_298_K_kJ_per_mol": {"ωB97M-V": 108.4, "PBE0-D3(BJ)": 100.2, "r²SCAN-D4": 100.7, "ωB97M(2)": 102.1}, "agreement": "The 4 values agree on its sign. They span 8 kJ/mol, or 8% of ωB97M-V's.", "its_parts_kJ_per_mol": {"ωB97M-V electronic energy": 111.3, "spin–orbit shift": 0.0, "PBE0-D3(BJ) zero-point energy": 0.9, "heating to 298 K": -3.7}, "PBE0-D3(BJ)_entropy_at_298_K_J_per_mol_K": 53, "ωB97M-V_Gibbs_energy_at_1_bar_kJ_per_mol": {"298 K": 92, "500 K": 80, "700 K": 67}, "D3(BJ)_dispersion's_part_of_PBE0's_value_kJ_per_mol": 6.4}, "barrier": {"path": "One step, in the reactant's spin, in which one molecule of the co-reactant binds to the centre, and passes a hydrogen to the leaving ligand's donor atom. No other mechanism was searched, and one may be faster. Any complex of the two reactants isn't calculated here. Where a Lewis acid meets a base such as NH3 or H2O, the barrier from their complex can be higher by 100 kJ/mol or more.", "no_result": "In 32 tries the learned potential OrbMol-v2 found no saddle point that joins these reactants and products. That doesn't show that there is none."}, "species": [{"species": "Cu(acac)2", "name": "bis(acetylacetonato)copper", "formula": "C10H14CuO4", "spin": "doublet", "⟨S²⟩_in_ωB97M-V": 0.753, "starts_relaxed": {"by the learned potential": 32, "by DFT, until clearly higher": 1}, "in_PBE0-D3(BJ)": {"bonds_to_the_centre": [{"ligand": "acac", "count": 2, "binds": "by 2 of its 2 possible donor atoms", "distances_Å": {"Cu–O": [1.911, 1.911]}, "sum_of_those_bonds'_orders": 0.58, "ligand's_intrinsic_charge_e": -0.64}], "angles_degrees": {"O–Cu–O": [87, 93, 180]}, "centre's_charge_e": {"intrinsic": 1.28, "Bader": 1.25}, "centre's_intrinsic_spin_population": 0.68, "dipole_moment_D": 0.0, "highest_filled_level_eV": -6.42, "orbital_gap_eV": 4.83, "zero_point_energy_kJ_per_mol": 594.1, "entropy_at_298_K_J_per_mol_K": 558, "strongest_harmonic_infrared_bands_[cm⁻¹,km/mol]": [[1455, 262], [1473, 142], [1518, 308], [1578, 859], [1648, 1195]], "atoms_Å": "Cu 0.000 0.000 0.000; C 3.233 0.780 2.558; C 2.479 0.221 1.388; O 1.254 0.532 1.340; C 3.148 -0.576 0.457; C 2.528 -1.138 -0.661; C 3.332 -1.982 -1.604; O 1.309 -1.000 -0.968; H 4.280 0.485 2.558; H 3.161 1.869 2.541; H 2.758 0.442 3.481; H 4.199 -0.769 0.610; H 4.372 -2.072 -1.300; H 3.280 -1.546 -2.604; H 2.882 -2.975 -1.665; C -3.337 1.973 1.606; C -2.531 1.133 0.661; O -1.312 0.995 0.969; C -3.148 0.574 -0.460; C -2.477 -0.220 -1.392; C -3.228 -0.776 -2.565; O -1.252 -0.528 -1.343; H -3.288 1.533 2.603; H -2.887 2.965 1.672; H -4.377 2.064 1.298; H -4.200 0.765 -0.614; H -4.276 -0.484 -2.565; H -3.152 -1.865 -2.552; H -2.753 -0.434 -3.486"}}, {"species": "NH3", "name": "ammonia", "formula": "H3N", "smiles": "N", "spin": "singlet"}, {"species": "Cu(NH2)(acac)", "name": "(acetylacetonato)(amido)copper", "formula": "C5H9CuNO2", "spin": "doublet", "⟨S²⟩_in_ωB97M-V": 0.757, "starts_relaxed": {"by the learned potential": 32, "by DFT, until clearly higher": 1}, "in_PBE0-D3(BJ)": {"bonds_to_the_centre": [{"ligand": "NH2", "count": 1, "distances_Å": {"Cu–N": 1.782}, "bond_order": 0.79, "relaxed_force_constant_N_per_m": 339, "ligand's_intrinsic_charge_e": -0.46}, {"ligand": "acac", "count": 1, "binds": "by 2 of its 2 possible donor atoms", "distances_Å": {"Cu–O": [1.897, 1.897]}, "sum_of_those_bonds'_orders": 0.54, "ligand's_intrinsic_charge_e": -0.66}], "angles_degrees": {"N–Cu–O": [133], "O–Cu–O": [95]}, "centre's_charge_e": {"intrinsic": 1.12, "Bader": 1.06}, "centre's_intrinsic_spin_population": 0.55, "dipole_moment_D": 1.8, "highest_filled_level_eV": -6.58, "orbital_gap_eV": 4.37, "zero_point_energy_kJ_per_mol": 362.7, "entropy_at_298_K_J_per_mol_K": 436, "strongest_harmonic_infrared_bands_[cm⁻¹,km/mol]": [[471, 99], [1448, 228], [1504, 146], [1576, 447], [1652, 571]], "atoms_Å": "Cu 0.000 0.000 0.000; N -1.124 1.119 -0.812; H -1.297 1.163 -1.805; H -1.694 1.815 -0.354; C 0.273 -3.773 1.768; C 0.693 -2.420 1.277; O -0.219 -1.741 0.720; C 2.015 -2.005 1.456; C 2.511 -0.768 1.038; C 3.951 -0.431 1.282; O 1.838 0.130 0.450; H 1.091 -4.319 2.235; H -0.542 -3.655 2.485; H -0.119 -4.351 0.929; H 2.696 -2.683 1.948; H 4.436 -0.227 0.326; H 4.007 0.486 1.872; H 4.484 -1.228 1.797"}}, {"species": "Hacac", "name": "acetylacetone (enol)", "formula": "C5H8O2", "smiles": "CC(=O)/C=C(/C)O", "spin": "singlet"}], "run_times": ["search over shapes, conformers and spins, with the learned potential OrbMol-v2, 4 runs (4 to 29 atoms): 11 to 221 s each on 4 vCPUs (AMD EPYC).", "PBE0-D3(BJ) relaxations and vibrations, in the DFT code (29 atoms): 451 s on 16 vCPUs (AMD EPYC).", "single points in four functionals, with PBE0's charges and bond orders, in the DFT code (29 atoms): 208 s on 16 vCPUs (AMD EPYC).", "PBE0-D3(BJ) relaxations and vibrations, in the DFT code, 2 runs (4 to 15 atoms): 7 to 47 s each on 4 vCPUs (AMD EPYC).", "single points in four functionals, with PBE0's charges and bond orders, in the DFT code, 2 runs (4 to 15 atoms): 15 to 66 s each on 4 vCPUs (AMD EPYC).", "PBE0-D3(BJ) relaxations and vibrations, in the DFT code (18 atoms): 227 s on 8 vCPUs (AMD EPYC).", "single points in four functionals, with PBE0's charges and bond orders, in the DFT code (18 atoms): 200 s on 8 vCPUs (AMD EPYC).", "search for the saddle point, with the learned potential OrbMol-v2 (33 atoms): 1,617 s on 4 vCPUs (AMD EPYC)."]}